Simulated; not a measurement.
{"formula": "K2H2P2O6·2H2O", "space_group": "P2_1/c", "property": "spin–orbit splittings at the band edges", "method": {"name": "r²SCAN with spin–orbit coupling", "program": "dft", "known_error": "In our tests on 11 semiconductors with no atom heavier than tellurium, r²SCAN's split-off energies were typically 5% under the measured ones (in Carrier and Wei, arXiv:cond-mat/0403409), while its gaps are usually too narrow, and its spin splittings have had only one test against measurement (Sakano et al., arXiv:1205.3005)."}, "notes": ["The bands, and so the gap, were made self-consistent with spin–orbit coupling, with no atom moved.", "The crystal has an inversion, which with time reversal keeps every level twofold, so no band's spins are split.", "Coordinates of k are in the reciprocal axes of the conventional cell.", "The remaining notes are on the crystal's structure and ground state.", "The gap in r²SCAN is typically 20 to 30% too narrow, by our tests."], "values": {"r²SCAN_gap_without_the_coupling_eV": 5.89, "r²SCAN_gap_with_the_coupling_eV": 5.88, "valence_top_at": "near k = (0.08, 0.17, −0.46)", "conduction_bottom_at": "Γ", "valence_spin_splitting_meV": 0, "valence_spin_splitting_coefficient_α_eV_Å": 0, "conduction_spin_splitting_meV": 0, "conduction_spin_splitting_coefficient_α_eV_Å": 0}, "structure": {"cell": {"a": 14.302, "b": 8.923, "c": 6.667, "beta": 98.26}, "sites": [["K", "4e", 0.1307, 0.1594, 0.1173], ["K", "4e", 0.3186, 0.6182, 0.9132], ["H", "4e", 0.0812, 0.6794, 0.7862], ["H", "4e", 0.2026, 0.5627, 0.3921], ["H", "4e", 0.3084, 0.5438, 0.4456], ["H", "4e", 0.3188, 0.1686, 0.5665], ["H", "4e", 0.3172, 0.2165, 0.8939], ["H", "4e", 0.4913, 0.1592, 0.3142], ["P", "4e", 0.0602, 0.5665, 0.0673], ["P", "4e", 0.4896, 0.0518, 0.8498], ["O", "4e", 0.0207, 0.7098, 0.1439], ["O", "4e", 0.1156, 0.6009, 0.8806], ["O", "4e", 0.1228, 0.0288, 0.717], ["O", "4e", 0.2554, 0.5931, 0.4951], ["O", "4e", 0.278, 0.2093, 0.4493], ["O", "4e", 0.3841, 0.0608, 0.778], ["O", "4e", 0.456, 0.6977, 0.6403], ["O", "4e", 0.4587, 0.0578, 0.2841]], "relaxed_in": "r²SCAN", "starting_structure": "a measured one from the Crystallography Open Database"}, "ground_state": {"method": "r²SCAN", "program": "dft", "energy_above_hull_meV_per_atom": 57, "magnetic_order": "none"}, "notes_on_the_results": {"notes": ["Without the coupling, neither edge is a threefold level that lies clear of the other bands, so no split-off energy is given."]}, "run_times": {"this_property": ["r²SCAN+SOC single point with band energies (72 atoms, 12 k-points, with a search for the band edges over many further k-points): 41 s on 16 vCPUs (AMD EPYC)."]}}